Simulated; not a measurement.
{"material": "amorphous Ga₂₄Sb₉Se₆₇", "nominal_atomic_percent": {"Ga": 24.0, "Sb": 9.0, "Se": 67.0}, "how_its_cells_were_made": "A learned potential (a NEP) cooled 6 melts of about 100 atoms (starting temperature 1200 K) at 0.7 K/ps, under 0.3 GPa, and another, PET-MAD, annealed them. VASP, in r²SCAN+rVV10 without spin, then relaxed each glass's atoms and volume at 0 K. The melts were cooled under a load, which was chosen to bring six trial glasses near their measured densities. So fast a quench leaves more disorder than a real glass has, and the composition may really crystallise or unmix.", "cell": "Number 4 of 6. One cell's values scatter about the glass's.", "atoms_in_the_cell": {"Ga": 25, "Sb": 9, "Se": 69}, "structure": {"method": "A learned potential's quench, last relaxed in r²SCAN+rVV10 by our DFT code.", "cubic_cell_side_angstrom": 14.148, "positions_angstrom": {"Ga": [[3.32, 1.51, 4.1], [5.06, 12.04, 5.83], [10.3, 13.01, 4.03], [11.26, 7.34, 7.93], [12.31, 6.84, 4.3], [5.01, 7.32, 1.87], [10.92, 9.71, 5.16], [2.72, 10.07, 3.67], [7.15, 0.58, 4.32], [10.18, 10.42, 1.64], [7.3, 12.03, 11.48], [6.75, 10.41, 8.45], [12.01, 3.64, 13.11], [5.87, 4.07, 3.94], [11.68, 6.98, 0.66], [0.7, 13.1, 3.51], [5.57, 8.27, 5.33], [10.85, 3.47, 9.8], [1.42, 7.12, 0.84], [3.98, 8.8, 8.33], [8.77, 5.24, 12.86], [0.08, 8.17, 9.88], [7.82, 7.46, 8.46], [7.3, 3.66, 9.41], [7.75, 8.53, 13.8]], "Sb": [[3.91, 3.17, 8.08], [2.08, 5.5, 10.83], [9.78, 3.63, 2.34], [1.51, 13.84, 12.14], [1.34, 14.09, 7.41], [13.06, 11.19, 8.81], [4.13, 11.94, 13.83], [9.81, 3.68, 6.36], [5.43, 0.58, 10.91]], "Se": [[13.14, 2.41, 6.26], [10.65, 11.11, 7.15], [2.68, 1.31, 9.42], [12.96, 9.25, 3.91], [3.15, 7.17, 13.25], [8.85, 10.44, 12.65], [0.33, 3.86, 5.01], [12.41, 13.03, 2.62], [3.54, 0.4, 13.61], [3.64, 7.48, 6.43], [14.15, 6.12, 5.64], [7.55, 9.04, 6.54], [10.31, 7.38, 5.59], [8.05, 4.99, 0.97], [12.84, 12.25, 13.16], [2.45, 8.44, 10.16], [7.26, 2.72, 5.5], [4.52, 11.22, 8.04], [1.94, 11.66, 2.14], [9.26, 10.82, 3.83], [13.57, 8.36, 0.21], [13.82, 6.17, 11.1], [7.35, 6.92, 12.13], [10.9, 2.24, 0.52], [1.83, 11.31, 12.77], [2.74, 7.74, 2.86], [11.78, 5.01, 8.15], [9.94, 1.92, 8.2], [12.23, 13.57, 9.88], [9.62, 8.11, 1.34], [1.19, 4.9, 1.71], [1.12, 1.25, 3.23], [10.97, 13.34, 6.28], [7.54, 0.08, 12.37], [2.03, 3.33, 12.59], [4.52, 5.63, 0.26], [13.42, 8.49, 7.6], [6.02, 9.31, 1.03], [5.0, 11.4, 11.46], [11.38, 1.9, 4.78], [0.25, 3.59, 14.14], [4.97, 2.96, 12.03], [9.01, 11.98, 0.32], [13.73, 0.11, 13.93], [1.74, 4.67, 8.39], [11.11, 5.87, 12.73], [6.47, 1.55, 8.68], [7.19, 13.05, 5.98], [5.12, 4.5, 10.28], [1.76, 10.21, 5.85], [8.99, 0.37, 2.77], [11.99, 5.32, 2.42], [0.25, 12.04, 5.65], [6.45, 6.54, 3.73], [12.64, 10.81, 1.74], [8.2, 12.02, 9.29], [12.9, 9.87, 10.96], [5.24, 0.77, 2.74], [9.79, 8.25, 9.51], [5.13, 10.4, 4.04], [7.55, 5.24, 7.61], [5.99, 8.44, 9.74], [8.83, 3.42, 11.26], [1.43, 12.09, 9.05], [11.03, 12.94, 11.71], [12.61, 2.57, 11.1], [3.63, 3.81, 4.68], [6.27, 2.85, 1.83], [3.65, 14.11, 6.05]]}}, "density": {"method": "The volume that VASP's r²SCAN+rVV10 gave after the learned potential's quench.", "known_error": "It was about 4% under the measured density in 32 chalcogenide glasses and films.", "g_per_cm3": 4.86}, "thermal_conductivity": {"method": "Calculated by the harmonic theory of Allen and Feldman, in r²SCAN+rVV10 without spin, by our plane-wave PAW DFT code. That relaxed the cell's atoms again at its volume, to 0.003 eV/Å, and found its force constants by perturbation theory, at 420 eV and Γ. They were interpolated to 4×4×4 wavevectors. The long-ranged forces of the Born charges are left out in this cell, where the filled and empty levels at that k-point, which may be a defect's, lie within 0.5 eV, and the levels there are smeared by 0.05 eV. A mode's diffusivity sums its couplings to the others by the heat flux, and we gave that sum's delta function a Gaussian's standard deviation of 0.38 meV, which is four spacings of the lower half of the modes. The modes have Bose–Einstein statistics, and the structure is frozen at every temperature. Anharmonicity, the long free paths of sound waves, any electrons' heat and a film's interfaces are left out.", "known_error": "It usually reads low, and it failed its check on changes. For about 35 chalcogenide glasses and films at room temperature, it gave a median of about 0.75 of the measured value, and 0.6 to 1.15 for eight in ten. Most bulk selenides read about 0.7, as did Ge₂Sb₂Te₅, the best-measured film, while one laboratory's films and two Te-rich glasses mostly read high. It followed the changes among bulk Ge–Ga–Se glasses, but among like tellurides it did worse than assuming none. Other temperatures are unchecked, and many such glasses soften or crystallise below 600 K.", "at_300_k_w_per_m_k": 0.186, "along_x_y_and_z_at_300_k_w_per_m_k": [0.202, 0.181, 0.176], "by_temperature_w_per_m_k": {"100 K": 0.167, "150 K": 0.178, "200 K": 0.183, "250 K": 0.185, "300 K": 0.186, "400 K": 0.188, "500 K": 0.188, "600 K": 0.189}}, "run_times": ["r²SCAN+rVV10 relaxation, perturbation theory and Allen–Feldman sums in our DFT code (103 atoms): 3,693 s on 16 vCPUs (AMD EPYC)."]}